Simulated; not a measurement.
{"formula": "PbTiO3", "space_group": "P4mm", "property": "doping limits", "method": {"name": "r²SCAN supercells of the charged native defects, at one k-point, corrected for their size, and set against HSE06's band edges, with the energies of some that come near setting a limit from a larger supercell of 125 atoms", "program": "VASP 6.6.1, with our DFT code for the band edges and the permittivity, and pydefect 0.10.1 for the correction", "known_error": "Where two crystals' limits differed by 0.75 eV or more, the one with the lower value had reached the higher measured carrier density in 26 of 26 p-type pairs, mostly against three oxides, and 36 of 47 n-type ones, and in wide gaps the limits can be too hopeful by 0.7 eV or more."}, "notes": ["The limits are from vacancies of Pb, Ti and O; interstitial Pb, Ti and O; the antisites O on Ti, O on Pb, Ti on O, Ti on Pb, Pb on O and Pb on Ti. Net charges are in brackets, with any spin. With its electrons paired, each is taken at its usual charges, or, if it has none, at growing charges of both signs, up to one that is too great for it, and beyond 4 only as far as its ions' full charges lead. Unpaired electrons are tried where one of those states has a level for them. A listed state needn't be the defect's stable one anywhere in the gap, and at a high charge may include carriers that the host traps beside it. The supercell has 60 atoms, and its images lie 9.7 Å apart. There, at one mean-value k-point, away from Γ, VASP relaxed 87 defect structures with PBEsol, and then, with r²SCAN, each defect's best at each charge that it held. A relaxation stops, often at its first step in the second functional, once it is predicted to gain under 4 meV more in the first or 8 meV in the second, and that gain is counted. One that runs out of steps may have up to 50 meV left. The size correction (after Kumagai and Oba) uses a static permittivity of 17 to 52 by axis.", "A limit is the Fermi level at which the first of these native defects costs nothing, and says nothing of whether a dopant dissolves or is shallow.", "The remaining notes are on the crystal's structure and ground state.", "The gap in r²SCAN is typically 20 to 30% too narrow, by our tests."], "caution": "The crystal's structure or ground state is in some doubt; see the notes after the results.", "values": {"host_band_gap_eV": 3.06, "p_type_limit_above_valence_band_eV": 0.27, "n_type_limit_below_conduction_band_eV": 0.56, "growth_for_these_limits": "the best for each doping"}, "structure": {"cell": {"a": 3.842, "c": 4.486}, "sites": [["Pb", "1a", 0, 0, 0], ["Ti", "1b", 0.5, 0.5, 0.4515], ["O", "1b", 0.5, 0.5, 0.8397], ["O", "2c", 0.5, 0, 0.3486]], "relaxed_in": "r²SCAN", "starting_structure": "a measured one from the Crystallography Open Database"}, "ground_state": {"method": "r²SCAN", "program": "our DFT code", "energy_above_hull_meV_per_atom": 0, "magnetic_order": "none"}, "notes_on_the_results": {"notes": ["Aligned by the mean electrostatic potential, HSE06's valence-band top lies 0.37 eV below r²SCAN's, and its conduction-band bottom 0.55 eV above r²SCAN's, whose gap is 2.14 eV with the supercell's settings. These values leave out spin–orbit coupling, which narrows the ground state's gap by 0.02 eV. HSE06 can make a gap this wide too narrow, and both limits too hopeful. In our tests the limits were up to 0.7 eV too hopeful in main-group oxides and nitrides, and the gaps fell shortest in salts, while those of titanates and a tantalate were about right. The chemical potentials are bounded by the crystal's competing phases, calculated in our DFT code with r²SCAN at 0 K, and by O₂ at 1000 K and 1 bar, with free energies from CODATA and the NIST-JANAF tables. Any lower form of its own formula is ignored.", "With r²SCAN, VASP also relaxed the defects that come within 0.2 eV of setting a limit in a larger supercell, of 125 atoms whose images lie 12.4 Å apart, and corrected them likewise. That changed their energies by −0.06 eV for the O vacancy (2+), −0.03 eV for the Pb vacancy (2−) and +0.09 eV for the Ti vacancy (4−). The results include those changes, while the structures and the other defects' energies are the first cell's. The first cell alone gave a p-type limit of 0.24 eV and an n-type limit of 0.55 eV. In our tests, doubling the cell once more moved such defects' pinning levels by 0.03 eV on average, either way, and by 0.16 at most.", "p-type limit: 0.27 eV, counted from the valence-band top into the gap. With the Fermi level there, the O vacancy (2+) costs nothing. By HSE06's edges that is too near the edge to tell whether p-type doping is hindered. This is in the growth that favours p-type doping most, with chemical potentials, counted from the elements at 0 K, of −1.40 eV for Pb, −8.02 eV for Ti and −1.10 eV for O, in equilibrium with O₂ gas at 1000 K and 1 bar and solid PbO from the Materials Project.", "In that growth, with the Fermi level at the valence-band top, the formation energies, in the order in which the donors would pin it, are −0.54 eV for the O vacancy (2+), 0.01 eV for Ti on O (6+), 0.09 eV for Ti on O (7+, spin 1/2), 0.51 eV for interstitial Ti (4+), 1.08 eV for interstitial Pb (4+), 1.20 eV for Pb on O (4+), 1.83 eV for Pb on O (5+, spin 1/2), 0.76 eV for Ti on Pb (2+), 2.48 eV for Ti on O (5+, spin 1/2), 2.11 eV for interstitial Pb (3+, spin 1/2), 2.51 eV for interstitial Ti (3+, spin 1/2), 4.23 eV for Ti on O (4+), 3.20 eV for Pb on O (3+, spin 1/2), 3.10 eV for interstitial Pb (2+), 6.44 eV for O on Ti (4+), 6.08 eV for O on Ti (3+, spin 1/2), 7.43 eV for Ti on O (3+, spin 1/2), 2.48 eV for Ti on Pb (+, spin 1/2), 5.02 eV for Pb on O (2+), 6.10 eV for O on Ti (2+), 9.85 eV for Ti on O (2+) and 6.31 eV for O on Ti (+, spin 1/2). Where a defect costs more at a greater charge, by these energies it never takes that charge with the Fermi level in the gap. Around the O vacancy (2+), its nearest Ti (at first 1.74 Å away) moves about 0.75 Å outwards.", "n-type limit: 0.56 eV, counted from the conduction-band bottom into the gap. With the Fermi level there, the Pb vacancy (2−) costs nothing. This is in the growth that favours n-type doping most, with chemical potentials, counted from the elements at 0 K, of 0.00 eV for Pb, −4.63 eV for Ti and −2.70 eV for O, in equilibrium with elemental Pb and solid PbTi₃O₇ from the Materials Project.", "In that growth, with the Fermi level at the conduction-band bottom, the formation energies, in the order in which the acceptors would pin it, are −1.12 eV for the Pb vacancy (2−), −1.88 eV for the Ti vacancy (4−), −0.41 eV for O on Pb (4−), 0.17 eV for Pb on Ti (2−), 0.46 eV for interstitial O (2−), 1.32 eV for the Ti vacancy (3−, spin 1/2), 2.09 eV for O on Ti (4−), 3.86 eV for O on Ti (3−, spin 1/2), 3.27 eV for O on Pb (2−), 1.89 eV for Pb on Ti (−, spin 1/2), 2.70 eV for interstitial O (−, spin 1/2), 5.84 eV for O on Ti (2−, spin 1), 5.80 eV for O on Pb (−, spin 1/2) and 8.84 eV for O on Ti (−, spin 1/2). Around the Pb vacancy (2−), its 8 nearest O (at first 2.48 to 2.81 Å away) move about 0.1 Å outwards.", "O on Ti (5+), O on Pb (2+) and O on Pb (+) are left out, since each doesn't hold that charge here, and takes electrons from the valence band or from distant atoms. O on Ti (6−), O on Ti (5−), Ti on O (2−), Ti on O (−), Pb on O (2−) and Pb on O (−) are left out, since each doesn't hold that charge here, and gives electrons to the conduction band or to distant atoms. Whether a defect holds a charge was tested only in PBEsol or r²SCAN, so a state that is left out might be held with the Fermi level between r²SCAN's band edge and HSE06's. The p-type limit lies beyond r²SCAN's own band edge, so such a state could pin the Fermi level sooner. A hole or an electron in a wide orbital that is made of a band's own states is taken to move with that band's edge from r²SCAN to HSE06. The formation energies above include that change, which is 0.37 eV for Pb on O (5+, spin 1/2) and 0.37 eV for the Ti vacancy (3−, spin 1/2).", "The remaining notes are on the crystal's structure and ground state.", "Its cell's c ends 8% longer than in the measured structure from which it began, which is beyond the usual error."]}, "run_times": {"this_property": ["Our DFT code, r²SCAN single point, 2 runs (5 atoms): 3 s (150 k-points) and 5 s (588 k-points) on 4 vCPUs (AMD EPYC).", "Our DFT code, HSE06 single point with band energies (5 atoms, 180 k-points, bands at 2 k-points): 19 s on 16 vCPUs (AMD EPYC).", "Our DFT code, r²SCAN single point with band energies (5 atoms, 256 k-points, bands at 4 k-points): 7 s on 4 vCPUs (Intel Xeon).", "Our DFT code, r²SCAN DFPT Γ-point phonons, permittivity and Born charges with their ground state (5 atoms, 150 k-points, further k-points of its own for the field's response): 19 s on 4 vCPUs (Intel Xeon 6975P-C).", "pydefect, finite-size charge corrections, 128 runs: 2 to 4 s each on 4 vCPUs, summing to 4.9 min.", "Its runs, timed or not, include those on the perfect crystal, and any on an element, but not those behind its hull of competing phases."]}}